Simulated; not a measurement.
{"formula": "RbSrSnSe3", "space_group": "Cmcm", "property": "Bader charges", "method": {"name": "r²SCAN+rVV10, with Bader's analysis of the density", "program": "our DFT code", "known_error": "In our tests on over 100 crystals, our DFT code's and VASP's mean charges of an element differed by 0.01 e in the median, and by about 0.3 e at most, in perchlorates, where our DFT code's match a calculation with all the electrons."}, "notes": ["Sites are numbered by element in the order of the structure's list, and are given only where an element's atoms differ by 0.05 e or more.", "A Bader charge is not an oxidation state: in a salt it's usually smaller, and in an alloy it also counts how the atoms share the space.", "Our own script averages the atoms' charges, and gives any maximum of the density on a bond between two like atoms of a non-metal or metalloid to those atoms.", "Electrons between the atoms, as in an electride, count as an atom's unless the density has a maximum there.", "The values leave out spin–orbit coupling."], "values": {"mean_charges_e": {"Rb": 0.82, "Sr": 1.53, "Sn": 0.89, "Se": -1.08}, "charges_of_unlike_sites_e": {"Se1": -1.02, "Se2": -1.11}, "mean_basin_volumes_Å3": {"Rb": 30.1, "Sr": 20.2, "Sn": 24.0, "Se": 43.4}}, "structure": {"cell": {"a": 4.862, "b": 14.254, "c": 11.814}, "sites": [["Rb", "4c", 0, 0.2497, 0.25], ["Sr", "4a", 0, 0, 0], ["Sn", "4c", 0, 0.5212, 0.25], ["Se", "4c", 0, 0.9363, 0.25], ["Se", "8f", 0, 0.3692, 0.5767]], "relaxed_in": "r²SCAN+rVV10", "starting_structure": "a calculated one from the Alexandria database"}, "ground_state": {"method": "r²SCAN+rVV10", "program": "our DFT code", "energy_above_hull_meV_per_atom": 62, "magnetic_order": "none"}, "run_times": {"this_property": ["Our DFT code, r²SCAN+rVV10 single point with Bader charges (12 atoms, 240 k-points): 9 s on 16 vCPUs (AMD EPYC)."]}}